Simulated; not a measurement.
{"material": "amorphous Si₅₆B₂₄Sr₂₀ oxide", "nominal_atomic_percent": {"B": 8.96, "O": 62.69, "Si": 20.9, "Sr": 7.46}, "how_its_cells_were_made": "The learned potential PET-MAD-S 1.6 cooled 6 melts of about 100 atoms (starting temperature 4100 to 4300 K) at 110 to 120 K/ps, with its pressure corrected to DFT's, to 45% of their starting temperature, and then to 300 K in a few ps. VASP, in r²SCAN+rVV10 without spin, then relaxed each glass's atoms and volume at 0 K. Springs kept the hot anions from pairing. So fast a quench leaves more disorder than a real glass has, and the composition may really crystallise or unmix.", "caution": "Some of these results are doubtful; see the notes after them.", "cell": "Number 4 of 6. One cell's values scatter about the glass's.", "atoms_in_the_cell": {"B": 10, "O": 64, "Si": 21, "Sr": 7}, "structure": {"method": "A learned potential's quench, last relaxed in r²SCAN+rVV10 by our DFT code.", "cubic_cell_side_angstrom": 11.236, "positions_angstrom": {"B": [[7.59, 2.96, 7.94], [10.52, 4.55, 7.54], [6.94, 9.92, 9.84], [9.48, 1.05, 0.73], [5.51, 4.39, 8.13], [1.39, 10.13, 9.95], [9.96, 0.22, 6.91], [3.28, 1.3, 7.86], [11.05, 0.84, 2.36], [5.77, 9.52, 0.81]], "O": [[0.15, 3.63, 7.6], [6.58, 0.03, 2.98], [1.14, 6.35, 4.02], [8.25, 3.02, 6.62], [4.93, 4.74, 6.94], [4.15, 6.9, 5.64], [8.98, 0.46, 5.83], [11.08, 1.77, 9.36], [6.09, 8.99, 2.05], [4.18, 1.34, 8.85], [8.89, 2.61, 4.17], [3.67, 10.67, 4.39], [11.1, 1.15, 6.78], [3.17, 7.4, 7.99], [6.77, 9.53, 11.15], [3.52, 0.61, 6.71], [6.06, 4.61, 0.31], [11.04, 10.96, 3.11], [8.66, 2.85, 8.99], [4.53, 10.02, 0.54], [6.7, 1.48, 5.1], [2.14, 3.53, 2.46], [2.23, 9.0, 1.33], [10.48, 10.08, 6.93], [4.35, 9.37, 6.58], [0.96, 6.78, 0.49], [10.89, 8.62, 1.75], [6.03, 2.19, 10.46], [5.94, 7.54, 7.49], [8.7, 9.91, 2.24], [0.07, 2.09, 2.81], [4.56, 1.71, 3.42], [9.94, 6.47, 10.41], [2.83, 0.29, 1.99], [0.67, 8.06, 7.54], [4.74, 4.17, 9.21], [0.62, 9.12, 10.49], [8.92, 4.18, 1.93], [8.96, 0.91, 10.72], [1.51, 5.72, 6.62], [2.11, 1.55, 4.25], [6.91, 4.25, 8.2], [10.07, 8.85, 4.24], [9.71, 5.5, 7.5], [6.12, 10.93, 9.31], [1.1, 6.12, 9.18], [5.72, 5.05, 4.47], [2.12, 2.02, 8.05], [1.33, 10.4, 8.61], [1.8, 9.93, 6.07], [9.21, 0.37, 8.16], [7.81, 9.31, 9.07], [6.66, 1.84, 7.95], [0.75, 3.85, 4.76], [2.24, 10.88, 10.76], [3.16, 4.66, 4.88], [3.81, 3.24, 0.27], [0.12, 4.36, 11.01], [6.75, 2.72, 2.73], [8.76, 1.54, 1.75], [8.7, 6.62, 4.08], [7.43, 9.07, 4.34], [8.55, 7.97, 6.35], [10.8, 0.71, 0.98]], "Si": [[1.62, 5.26, 5.03], [0.75, 9.66, 7.24], [0.87, 8.37, 0.71], [6.16, 1.46, 3.57], [1.31, 2.83, 3.61], [8.26, 1.87, 5.48], [4.46, 7.74, 7.0], [0.53, 2.05, 7.89], [3.26, 0.73, 3.51], [3.0, 10.34, 0.88], [5.14, 3.59, 10.72], [7.21, 9.79, 2.91], [8.4, 2.88, 2.62], [8.74, 8.05, 4.77], [3.32, 10.44, 5.96], [1.68, 6.78, 7.82], [9.45, 1.46, 9.29], [4.53, 5.32, 5.46], [5.78, 1.26, 9.17], [10.18, 9.6, 2.84], [0.19, 5.86, 10.54]], "Sr": [[8.34, 4.62, 10.81], [6.99, 9.85, 6.88], [10.54, 5.9, 2.64], [9.57, 7.91, 8.53], [1.6, 2.57, 0.23], [7.55, 5.6, 6.06], [4.53, 4.29, 2.39]]}}, "density": {"method": "The volume that VASP's r²SCAN+rVV10 gave after the learned potential's quench.", "known_error": "It was 4% from the measured density (root mean square) in 45 oxide glasses and dense films.", "g_per_cm3": 2.73}, "thermal_conductivity": {"method": "Calculated by the harmonic theory of Allen and Feldman, in r²SCAN+rVV10 without spin, by our plane-wave PAW DFT code. That relaxed the cell's atoms again at its volume, to 0.003 eV/Å, and found its force constants by perturbation theory, at 500 eV and Γ. They were interpolated to 4×4×4 wavevectors, with the long-ranged forces of the Born charges. A mode's diffusivity sums its couplings to the others by the heat flux, and we gave that sum's delta function a Gaussian's standard deviation of 1.5 meV, which is four spacings of the lower half of the modes. The modes have Bose–Einstein statistics, and the structure is frozen at every temperature. Anharmonicity, the long free paths of sound waves, any electrons' heat and a film's interfaces are left out.", "known_error": "It usually reads low, and it failed its check on films. For about 55 bulk oxide glasses at room temperature, it gave a median 0.8 of the measured value, and 0.65 to 1.1 for eight in ten. About a quarter of those were measured as diffusivities, which we multiplied by our own heat capacities. For 19 oxide and nitride films the median was 0.8 too, but that range was 0.5 to 1.6, and it predicted the changes between one laboratory's films no better than assuming none. In–Zn and In–Ga–Zn oxides read 0.45 to 0.75, and no oxide of Hf or Zr could be checked. Other temperatures are nearly unchecked, and the cold values can be much lower still, as Si₃N₄'s was at 100 K.", "at_300_k_w_per_m_k": 0.678, "along_x_y_and_z_at_300_k_w_per_m_k": [0.736, 0.525, 0.774], "by_temperature_w_per_m_k": {"100 K": 0.375, "150 K": 0.492, "200 K": 0.573, "250 K": 0.633, "300 K": 0.678, "400 K": 0.743, "500 K": 0.785, "600 K": 0.813}}, "dielectric_response": {"method": "Perturbation theory in r²SCAN+rVV10 by our DFT code, on a shifted 2×2×2 mesh, with the ions' part from the harmonic modes at Γ. One soft mode can dominate that part in a cell.", "known_error": "These weren't themselves checked against measurements. In 356 oxide cells both constants were a median 2% above those of a method in VASP, whose static constant erred by about 25% against measured oxides. That one was 1.6 to 1.8 times too high for five of nine films with much La or Zr, and only 0.4 to 0.6 of the four highest measured constants, those of Nb₂O₅, SrTa₂O₆, LaLuO₃ and a bismuth borate.", "electronic_dielectric_constant": 2.38, "static_dielectric_constant": 6.5, "mean_born_charges_e": {"B": 2.27, "O": -1.65, "Si": 3.15, "Sr": 2.42}}, "notes_on_the_results": {"caution": ["In this cell, as last relaxed in r²SCAN+rVV10 by our DFT code, boron has only two neighbours within 2 Å at 1 of 10 sites. The learned potential's fast quench often leaves such atoms, which a real glass needn't have. In r²SCAN+rVV10, cells with them typically have a harmonic mode at 1,800 to 2,100 cm⁻¹, which cells without them lack."]}, "run_times": ["r²SCAN+rVV10 relaxation, perturbation theory with a field and Allen–Feldman sums in our DFT code (102 atoms): 409 s on 16 vCPUs (AMD EPYC)."]}